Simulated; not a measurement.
{"formula": "NaVCl4", "space_group": "C2/c", "property": "band gap and magnetic moments under pressure", "method": {"name": "r²SCAN+U+rVV10 (U = 1 eV on V), from cells of slightly less and more volume with the shape and atoms relaxed, at 0 K", "program": "dft", "known_error": "In our tests of r²SCAN on nine mostly stiff crystals without moments, the gap's dE/d ln V was on average 1.0 eV from the measured one and its dE/dP 7 meV per GPa, though a soft crystal's error per GPa can be many times that, and those tests say nothing of a magnet's slopes."}, "notes": ["The remaining notes are on the crystal's structure and ground state.", "In our tests on five chlorides and bromides, the gap in r²SCAN with a U was up to 1.5 eV too narrow.", "r²SCAN+U+rVV10 can choose the wrong magnetic order, or give one to a crystal that really has none."], "caution": "Some of these results are doubtful; see the notes after them.", "structure": {"cell": {"a": 7.083, "b": 15.053, "c": 6.222, "beta": 120.71}, "sites": [["Na", "4e", 0, 0.1995, 0.25], ["V", "4e", 0, 0.9385, 0.25], ["Cl", "8f", 0.2182, 0.0531, 0.2075], ["Cl", "8f", 0.2359, 0.1685, 0.7491]], "relaxed_in": "r²SCAN+U+rVV10 (U = 1 eV on V)", "starting_structure": "a calculated one from the Alexandria database"}, "values": {"gap_slope_with_pressure_meV_per_GPa": -96.5, "gap_slope_with_log_volume_eV": 0.92, "least_direct_gap_slope_with_log_volume_eV": 0.94, "log_moment_slope_with_log_volume": 0.01, "hydrostatic_bulk_modulus_GPa": 9.6}, "ground_state": {"method": "r²SCAN+U+rVV10", "program": "dft", "energy_above_hull_meV_per_atom": 32, "band_gap_eV": 1.31, "magnetic_order": "ferromagnetic", "kind_of_order_is_decided_in_this_method": false}, "notes_on_the_results": {"notes": ["With 2% less and more volume (steps of 0.02 in ln V), and the shape and atoms relaxed, in the same magnetic order, the pressure changes by +0.23 and −0.16 GPa, which is a bulk modulus of 9.6 GPa. Each 1% of volume changes a by 0.27%, b by 0.05% and c by 0.10%, and the angles too.", "The r²SCAN+U+rVV10 gap changes by −19 meV when squeezed and by +18 meV when stretched, so dE/d ln V is 0.92 eV and dE/dP is −96.5 meV per GPa.", "The least direct gap changes by −20 meV when squeezed and by +18 meV when stretched, so its dE/d ln V is 0.94 eV and its dE/dP is −98.4 meV per GPa.", "The integral of the spin density's size, which is 0.38 μB per atom, changes by −0.01% when squeezed and by +0.02% when stretched, so d ln m/d ln V is 0.01. The net moment doesn't change.", "Its elastic constants didn't settle whether the structure is mechanically stable, and these results are for it with its symmetry kept.", "A slope of under 1 eV in the volume is within the method's error, so even its sign is unsure.", "The remaining notes are on the crystal's structure and ground state.", "The magnetic order is undecided, since the lowest states are too close to rank with confidence.", "The gap depends on the order: in r²SCAN+U+rVV10 and on the same k-points, another state, with opposed spins and no net moment, has a gap that is 0.14 eV wider."]}, "run_times": {"this_property": ["r²SCAN+U+rVV10 relaxation in a fixed cell, 9 runs (12 atoms, 144 k-points, spin-polarised): from 11 s to 72 s (both of those: 2 steps) on 16 vCPUs, summing to 5.5 min.", "r²SCAN+U+rVV10 single point with band energies, 3 runs (12 atoms, 144 k-points, bands at 60 k-points, spin-polarised): 10 to 31 s each on 16 vCPUs, summing to 61 s.", "Together these used 1.7 vCPU-hours."]}}